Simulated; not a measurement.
{"formula": "ScO2", "space_group": "C2/m", "property": "point defect", "of": {"defect": "S on O's site", "site": ["O", "4i", 0.4012, 0, 0.5452]}, "method": {"name": "r²SCAN supercell at one k-point, searched from several starting structures in PBEsol, corrected for its size, and set against HSE06's band edges", "program": "VASP 6.6.1, with our DFT code for the band edges and the permittivity, our DFT code for the search for higher spins, and pydefect 0.10.1 for the correction", "known_error": "This sort of defect wasn't checked systematically, but donors' levels deeper than 0.1 eV were 0.4 eV from measured ones on average, and anion vacancies' 0.6 eV; formation energies were 0.5 eV off for Schottky and Frenkel pairs, nearly all in halides, and a like calculation of neutral oxygen vacancies was 0.8 eV off."}, "notes": ["The remaining notes are on the crystal's structure and ground state.", "The gap in r²SCAN is typically 20 to 30% too narrow, by our tests."], "caution": "Some of these results are doubtful; see the notes after them.", "structure": {"cell": {"a": 6.569, "b": 3.368, "c": 5.746, "beta": 95.8}, "sites": [["Sc", "4i", 0.1784, 0, 0.2254], ["O", "4i", 0.1426, 0, 0.8536], ["O", "4i", 0.4012, 0, 0.5452]], "relaxed_in": "r²SCAN", "starting_structure": "a calculated one from the Open Quantum Materials Database"}, "values": {"host_band_gap_eV": 5.32, "stable_charges": null, "transition_levels": [{"charges": "+3/+2", "above_valence_band_eV": null, "below_conduction_band_eV": null}, {"charges": "+2/0", "above_valence_band_eV": 1.5, "below_conduction_band_eV": 3.82}], "formation_energy_with_fermi_level_at_valence_band_top_eV": {"+3": null, "+2": 6.06, "+1": 7.8, "0": 9.06}, "formation_energy_with_fermi_level_in_mid_gap_eV": 9.06, "growth_for_these_energies": {"chemical_potentials_from_elements_at_0_K_eV": {"S": -6.3, "O": 0.0}, "in_equilibrium_with": ["the phases into which the crystal would decompose, in its place", "solid Sc₂O₃ from the Materials Project", "solid Sc₂(SO₄)₃ from the Materials Project"]}, "unpaired_electrons": {"+3": 1, "+2": 0, "0": 0}}, "ground_state": {"method": "r²SCAN", "program": "our DFT code", "energy_above_hull_meV_per_atom": 77, "magnetic_order": "none"}, "notes_on_the_results": {"notes": ["Charges from +4 to −2 were calculated, in a supercell of 96 atoms whose images lie 10.7 Å apart. There, at one mean-value k-point, away from Γ, VASP relaxed 25 defect structures with PBEsol, and then, with r²SCAN, the best at each charge that the defect held. A relaxation stops, often at its first step in the second functional, once it is predicted to gain under 4 meV more in the first or 8 meV in the second, and that gain is counted. One that runs out of steps may have up to 50 meV left. The size correction (after Kumagai and Oba) uses a static permittivity of 12.0 to 13.6 by axis. Of two sites it is on the one that is lowest at a charge of 0, by 2.34 eV in PBEsol. Its other charges were started only there, and on another site its levels may differ.", "Aligned by the mean electrostatic potential, HSE06's valence-band top lies 0.81 eV below r²SCAN's, and its conduction-band bottom 0.56 eV above r²SCAN's, whose gap is 3.94 eV with the supercell's settings. Unless it is said below, a deep level stays put while those edges move, so its depth changes by that edge's shift.", "The level (+2/0) takes more than one electron at once (negative U), and there the charge +1 lies 0.24 eV higher.", "At a charge of 0, it has 1 O at 1.60 Å, where O had 1 O at 1.45 Å. At a charge of +2, it has 2 O at 1.54 to 1.65 Å, where O had 1 O at 1.45 Å, and lies 0.8 Å off the site. At a charge of −2, it has 1 O at 1.60 Å, where O had 1 O at 1.45 Å. At a charge of +3, with one unpaired electron and 36% of the atoms' spin on one S, it has 2 O at 1.49 to 1.56 Å, where O had 1 O at 1.45 Å, and lies 0.8 Å off the site.", "By these energies the crystal can't form from O₂ at 1000 K and 1 bar (−1.10 eV for O), so, of the growths that its competing phases allow, the one that needs the least of that gas is taken, whether or not it is the best. These energies put the crystal 73 meV per atom above its competing phases of other formulas, so it is taken as level with them, which narrows the chemical potentials' range or fixes them.", "Where a closed shell's last filled and first empty orbitals lay close in energy and were at least partly localised, our DFT code relaxed it in r²SCAN both without spin and as a triplet. For the charge of +4, where they lay 0.15 eV apart, the triplet puts a hole into the valence band, and so isn't counted as a state of the defect; its total energy is 0.10 eV lower than the closed shell's. With the true, wider gap the defect might hold such a triplet, so the spin at +4 is unsure in r²SCAN. No state with opposed spins and no net moment was sought.", "The following capture's numbers are only for information, and aren't settled, since the energy of one of its two charges isn't. At a charge of −2 the defect can capture a hole from the valence-band top, which frees 2.93 eV. The atoms then move, by 1.8 amu^½ Å in mass-weighted distance, and give 1.04 eV to phonons, so the emission peaks at 1.89 eV. Of that relaxation, 0.19 eV is the correction for the cell's size, mostly for the ions' polarisation beyond it. The motion and its forces are only those within the cell. By the forces that set off that motion, the phonons' mean energy is 54 meV, and so the Huang–Rhys factor is 19. That makes the band 0.56 eV wide at half its height in the cold, and 0.63 eV at 300 K. The two states' parabolas cross 0.85 eV up, which is the classical barrier to capture without light. Any error in HSE06's gap passes into these energies. This capture is at the level (−1/−2), 2.93 eV above the valence-band top and 2.39 eV below the conduction-band bottom. That isn't among the levels above, since the state at a charge of −1 seems to miss being stable by 0.10 eV (which isn't settled) where it comes nearest. In that state, with one unpaired electron and 86% of the atoms' spin on two O, it has 1 O at 1.60 Å, where O had 1 O at 1.45 Å.", "This method gives each carrier all of its band edge's move from r²SCAN to HSE06, or none of it, though a carrier may really take a part. Carriers that several atoms near the defect share are given none, which may leave the calculated state too low at a charge of +4, +3 and +1. So the energy at a charge of +4 or +3 turns on that, and isn't settled. That leaves the list of stable charges and the level (+3/+2) unsettled.", "At a charge of −2, but for the move of the conduction-band bottom to HSE06's, electrons are bound hardly more deeply than in the perfect crystal, if at all, and may lie on the host. So that charge isn't counted. Whether a charge more negative than 0 is stable isn't known, since that turns on an energy that this method can't give.", "No growth is in equilibrium with so unstable a crystal. Its own atoms' chemical potentials are on average 0.07 eV higher than those that are used, and one element's may be many times that, which would shift the formation energies, but not the levels.", "The size correction reaches 1.6 eV, so the energy at a charge of +3 is less sure. By this method, the last hole at a charge of +3 is bound hardly more deeply, if at all, than one that traps itself in the perfect crystal, which gains 0.62 eV with its self-interaction avoided. So it may belong or pass to the host, and that charge may not be stable. An electron that might trap itself beside it wasn't sought. Only the nearest neighbours are listed, so longer bonds may be left out. HSE06 often makes so wide a gap too narrow, by a few tenths of an eV or, in the widest, by over 2 eV, so levels may lie further from one edge or both than is given, and one just inside the true gap may be missed. The edges' error also passes into the formation energies of charged states, and of those with a shallow or localised carrier.", "With two or more holes, this defect may have a lower structure than the search found, since the atoms around it can then bond or move in more ways than were tried. So the values that this is likeliest to change aren't given, and the others are for the structures that were found."]}, "run_times": {"this_property": ["Our DFT code, r²SCAN single point (6 atoms, 160 k-points): 4 s on 4 vCPUs (Intel Xeon 6975P-C).", "Our DFT code, HSE06 single point with band energies (6 atoms, 100 k-points, bands at 8 k-points): 19 s on 16 vCPUs (AMD EPYC).", "Our DFT code, r²SCAN single point with band energies (6 atoms, 300 k-points, bands at 4 k-points): 3 s on 4 vCPUs (AMD EPYC 9R45).", "Our DFT code, r²SCAN DFPT Γ-point phonons, permittivity and Born charges with their ground state (6 atoms, 160 k-points, further k-points of its own for the field's response): 13 s on 4 vCPUs (Intel Xeon 6975P-C).", "pydefect, finite-size charge corrections, 41 runs: 2 to 5 s each on 4 vCPUs (AMD EPYC), summing to 1.9 min.", "Our DFT code, r²SCAN relaxation of a supercell's atoms, to compare its spins, 2 runs (96 atoms, 1 k-point): 2.1 min (3 steps) and 5.7 min (spin-polarised, 5 steps) on 4 vCPUs (Intel Xeon).", "Its runs, timed or not, include those on the perfect crystal, and any on an element, but not those behind its hull of competing phases."]}}